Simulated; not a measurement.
{"formula": "YbAs2O6", "space_group": "P-31m", "property": "orbital make-up of the electronic states", "method": {"name": "r²SCAN, with Löwdin's projections of the states", "program": "our DFT code", "known_error": "In our tests on 61 crystals, our DFT code and VASP agreed within 0.05 eV on a centre and 1 point on a share nine times in ten, but another choice of orbitals often changes a share by 10 to 60% of itself, and typically moves a centre by 0.1 eV, or by 0.3 for an early metal's d and 0.7 for a metal's p."}, "notes": ["Our DFT code projects the states on free atoms' orbitals, made orthogonal by Löwdin's method, and our own script averages over energy, so counts and shares are approximate.", "A shell's centre is the mean energy of the middle 80% of its filled states, over all its element's atoms, and its marks are the means around their 10% and 90% points. Its count includes its share of the bonds, so a formally empty shell has one too.", "Energies are from the Fermi level, and states are counted down to −12 eV, or −17 for As 4s. A shell may have gaps between its marks, so its centre is a mean and needn't be a level. Weight in a distant band can pull a mark far out, and the centre too.", "Densities of states are of both spins, and are converged to about 5%, except beside narrow peaks and in dips. Those at the Fermi level are averaged over about 0.1 eV, so beside a steep edge they take in its tail.", "The rest of the states lies in shells that aren't named, such as most elements' outer s, or in no orbital, as between the atoms. Most metals' empty p shells aren't projected on, so their neighbours' counts and shares take in part of that weight.", "The d shell of Yb is wide enough to take in part of the neighbours' states, so its weight in the filled states and at the Fermi level can be too high.", "These states are calculated without spin–orbit coupling, which would split Yb 4f.", "The remaining notes are on the crystal's structure and ground state.", "r²SCAN binds trivalent Yb too weakly, by about 0.6 eV for each Yb atom beyond its usual error, and divalent YbCl₂ by 0.4, in our tests against measurement.", "r²SCAN can give a metal moments that are too large, or that the real one lacks, and can choose the wrong order."], "caution": "Some of these results are doubtful; see the notes after them.", "values": {"filled_shells": {"Yb 5d": {"electrons_per_atom": 0.8, "centre_eV": -7.11, "lower_mark_eV": -9.9, "upper_mark_eV": -5.4}, "Yb 4f": {"electrons_per_atom": 13.7, "centre_eV": -0.37, "lower_mark_eV": -0.5, "upper_mark_eV": -0.2}, "As 4s": {"electrons_per_atom": 0.8, "centre_eV": -13.54, "lower_mark_eV": -15.4, "upper_mark_eV": -7.7}, "As 4p": {"electrons_per_atom": 1.2, "centre_eV": -9.51, "lower_mark_eV": -10.8, "upper_mark_eV": -7.5}, "O 2p": {"electrons_per_atom": 4.6, "centre_eV": -6.7, "lower_mark_eV": -9.9, "upper_mark_eV": -5.0}}, "states_at_the_fermi_level_per_eV_per_atom": 0.33, "mean_states_per_eV_per_atom_in_ranges_from_the_fermi_level": {"−1.5 to 0 eV": 1.04, "−0.3 to 0 eV": 1.46, "0 to 0.3 eV": 0.11, "0 to 1.5 eV": 0.28}, "shares_at_the_fermi_level_percent": {"Yb 4f": 92, "O 2p": 3, "As 4s": 2, "the rest": 2}, "states_at_the_fermi_level_per_eV_per_atom_of_its_element": {"Yb 5d": 0.007, "Yb 4f": 2.7, "As 4s": 0.035, "As 4p": 0.001, "O 2p": 0.015}}, "structure": {"cell": {"a": 4.898, "c": 5.038}, "sites": [["Yb", "1a", 0, 0, 0], ["As", "2d", "1/3", "2/3", 0.5], ["O", "6k", 0.3757, 0, 0.2944]], "relaxed_in": "r²SCAN", "starting_structure": "a calculated one from the Alexandria database"}, "ground_state": {"method": "r²SCAN", "program": "our DFT code", "energy_above_hull_meV_per_atom": 107, "magnetic_order": "antiferromagnetic", "kind_of_order_is_decided_in_this_method": false}, "notes_on_the_results": {"notes": ["What a shell has below the lowest energy that is counted, as in the 2s bands of N, O and F, is left out, so its count can be short. That limit may run through a band here, so the marks and centres of As 4p may depend on it.", "Averaged over about 0.1 eV, the curve that gives the ranges' means has 0.559 at its own Fermi level, so the figures at the Fermi level depend much on how the states are smeared and sampled.", "Within 1.5 eV of the Fermi level the density of states, per eV and atom and averaged over about 0.1 eV, is highest (5.05) at −0.40 eV. It stays above half of that from −0.53 to −0.23 eV. Unaveraged, it is under 0.002, as in a gap or a very light band, from about −4.70 to −0.75 eV.", "The remaining notes are on the crystal's structure and ground state.", "The magnetic order is undecided, since the lowest states are too close to rank with confidence.", "r²SCAN puts ytterbium's filled 4f states too high, which often closes a gap. In that functional the crystal's electrons nearly fill whole bands, so the real one may well be a semiconductor.", "Spin–orbit coupling takes the ground state's density of states at the Fermi level from 0.33 to 0.47 per eV per atom.", "Spin–orbit coupling takes the ground state's largest spin moment from 0.18 to 0.08 μB.", "Its moment on Yb probably comes from its 4f states lying too high, since divalent Yb has none."]}, "run_times": {"this_property": ["Our DFT code, r²SCAN single point with density of states (18 atoms, 245 k-points, 1,456-point k-mesh for the density of states, spin-polarised): 1.9 min on 16 vCPUs (Intel Xeon)."]}}